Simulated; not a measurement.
{"formula": "FeTiAsO6", "space_group": "P-31c", "property": "magnetic ground state among collinear orders", "method": {"name": "r²SCAN+U (U = 2.5 eV on Fe and 1.4 eV on Ti)", "program": "dft", "known_error": "On oxides and halides with a U in our tests, it told rightly whether a magnet has a net moment or is an antiferromagnet in 158 of 184, missed measured ordered moments by 0.3 μB on average, and gave an order to 10 of 11 that really have none. Its competing phases and elements may have used one too. Put on one zero, their energies agreed within 0.13 meV per atom in nine of ten, but about one magnetic run in fifty ended in another state."}, "notes": ["The moments are spins alone, and a site's is that within a sphere whose radius is about 0.4 of its atom's shortest bond.", "In our tests on oxides, the gap in r²SCAN with a U missed measured ones by 0.5 eV on average, and was about as often too wide as too narrow."], "caution": "Some of these results are doubtful; see the notes after them.", "structure": {"cell": {"a": 4.897, "c": 8.7}, "sites": [["Fe", "2b", 0, 0, 0], ["Ti", "2c", "1/3", "2/3", 0.25], ["As", "2d", "2/3", "1/3", 0.25], ["O", "12i", 0.0187, 0.3586, 0.633]], "relaxed_in": "r²SCAN+U (U = 2.5 eV on Fe and 1.4 eV on Ti)", "starting_structure": "a calculated one from the Alexandria database"}, "values": {"magnetic_order": "antiferromagnetic", "kind_of_order_is_decided_in_this_method": true, "net_moment_μB_per_formula_unit": 0.0, "site_moments_μB": {"Fe": [4.09, -4.09], "O": [0.07, -0.07]}, "list_of_orders": [{"order": "the ground state's order (spins opposed in all of the Fe–Fe pairs at 4.35 Å and none at 4.90 Å)", "energy_meV_per_magnetic_atom": -17.6}, {"order": "spins opposed in none of the Fe–Fe pairs at 4.35 Å and 2/3 at 4.90 Å", "energy_meV_per_magnetic_atom": -11.8}, {"order": "spins opposed in half of the Fe–Fe pairs at 4.35 Å and 2/3 at 4.90 Å", "energy_meV_per_magnetic_atom": -9.3}, {"order": "spins opposed in half of the Fe–Fe pairs at 4.35 Å and none at 4.90 Å", "energy_meV_per_magnetic_atom": -9.0}, {"order": "parallel spins", "energy_meV_per_magnetic_atom": 0}]}, "ground_state": {"method": "r²SCAN+U", "program": "dft", "energy_above_hull_meV_per_atom": 70}, "notes_on_the_results": {"notes": ["By their coarse meshes of k-points, the list's energies can be several meV off.", "Spins are opposed in all of the Fe–Fe pairs at 4.35 Å and in none at 4.90 Å. The spins form alternating (001) layers, 4.3 Å apart.", "This is the lowest state found from eight collinear starts. The list's distances and energies, per Fe, are from rougher runs with fewer k-points, on the structure relaxed from parallel spins. With the full k-points, and relaxed only where that promised a gain, this state lies 17.6 meV per Fe below parallel spins. Relaxing this order promised next to no gain, so its structure is the one to which the parallel start relaxed. The list leaves out further states, from −6.8 up."]}}